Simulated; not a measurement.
{"formula": "BaNi2In3", "space_group": "Cmcm", "property": "Bader charges", "method": {"name": "r²SCAN, with Bader's analysis of the density", "program": "our DFT code", "known_error": "In our tests on over 100 crystals, our DFT code's and VASP's mean charges of an element differed by 0.01 e in the median, and by about 0.3 e at most, in perchlorates, where our DFT code's match a calculation with all the electrons."}, "notes": ["Sites are numbered by element in the order of the structure's list, and are given only where an element's atoms differ by 0.05 e or more.", "A Bader charge is not an oxidation state: in a salt it's usually smaller, and in an alloy it also counts how the atoms share the space.", "Our own script averages the atoms' charges, and gives any maximum of the density on a bond between two like atoms of a non-metal or metalloid to those atoms.", "Electrons between the atoms, as in an electride, count as an atom's unless the density has a maximum there."], "structure": {"cell": {"a": 11.435, "b": 8.33, "c": 5.544}, "sites": [["Ba", "4c", 0, 0.1487, 0.25], ["Ni", "8e", 0.3064, 0, 0], ["In", "4c", 0, 0.5658, 0.25], ["In", "8g", 0.2014, 0.7823, 0.25]], "relaxed_in": "r²SCAN", "starting_structure": "a calculated one from the Alexandria database"}, "values": {"mean_charges_e": {"Ba": 1.13, "Ni": -0.44, "In": -0.08}, "charges_of_unlike_sites_e": {"In1": -0.02, "In2": -0.11}, "mean_basin_volumes_Å3": {"Ba": 28.1, "Ni": 16.7, "In": 23.5}}, "ground_state": {"method": "r²SCAN", "program": "our DFT code", "energy_above_hull_meV_per_atom": 72, "magnetic_order": "none"}, "run_times": {"this_property": ["Our DFT code, r²SCAN single point with Bader charges (12 atoms, 360 k-points): 18 s on 16 vCPUs (AMD EPYC)."]}}